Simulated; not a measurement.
{"formula": "Ho3CuGeS7", "space_group": "P6_3", "property": "band gap under pressure", "method": {"name": "r²SCAN, from cells of slightly less and more volume with the shape and atoms relaxed, at 0 K", "program": "our DFT code", "known_error": "In our tests of r²SCAN on nine mostly stiff crystals without moments, the gap's dE/d ln V was on average 1.0 eV from the measured one and its dE/dP 7 meV per GPa, though a soft crystal's error per GPa can be many times that; none of those tests used our PAW files with 4f in the core."}, "notes": ["With 4f held in the core, the band edges are those of the other electrons, and the real crystal may have a 4f level between them.", "The remaining notes are on the crystal's structure and ground state.", "Ho is calculated as trivalent, with its 4f electrons held in the core, so their moment and levels are left out. Its PAW file is pslibrary's, regenerated with an added f projector that was set by agreement with VASP.", "r²SCAN puts Cu's and Ag's filled d levels too high, so such a compound's gap is typically 0.6 to 1.1 eV too narrow, and can close."], "values": {"gap_slope_with_pressure_meV_per_GPa": 30.2, "gap_slope_with_log_volume_eV": -1.93, "least_direct_gap_slope_with_log_volume_eV": -1.95, "hydrostatic_bulk_modulus_GPa": 63.9}, "structure": {"cell": {"a": 9.761, "c": 5.861}, "sites": [["Ho", "6c", 0.1385, 0.3588, 0], ["Cu", "2a", 0, 0, 0.4235], ["Ge", "2b", "1/3", "2/3", 0.5808], ["S", "2b", "1/3", "2/3", 0.2062], ["S", "6c", 0.0971, 0.5751, 0.7412], ["S", "6c", 0.1042, 0.2598, 0.4477]], "relaxed_in": "r²SCAN", "starting_structure": "a calculated one from the Materials Project"}, "ground_state": {"method": "r²SCAN", "program": "our DFT code", "energy_above_hull_meV_per_atom": 0, "band_gap_eV": 2.09, "magnetic_order_without_4f_moments": "none"}, "notes_on_the_results": {"notes": ["With 2% less and more volume (steps of 0.02 in ln V), and the shape and atoms relaxed, the pressure changes by +1.34 and −1.21 GPa, which is a bulk modulus of 63.9 GPa. Each 1% of volume changes a by 0.13% and c by 0.74%.", "The r²SCAN gap changes by +37 meV when squeezed and by −41 meV when stretched, so dE/d ln V is −1.93 eV and dE/dP is 30.2 meV per GPa.", "The gap stays direct, so the least direct gap has nearly the same slope."]}, "run_times": {"this_property": ["Our DFT code, r²SCAN relaxation in a fixed cell, 5 runs (24 atoms, 112 k-points): from 19 s (1 step) to 69 s (5 steps) on 16 vCPUs (AMD EPYC), summing to 3.2 min.", "Our DFT code, r²SCAN single point with band energies, 3 runs (24 atoms, 36 k-points, bands at 34 k-points): 17 to 20 s each on 16 vCPUs (AMD EPYC), summing to 56 s.", "Together these used 67 vCPU-minutes."]}}